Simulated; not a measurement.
{"formula": "MgZnS2", "space_group": "Pmc2_1", "property": "point defect", "of": {"defect": "Al on Zn's site"}, "method": {"name": "r²SCAN supercell at one k-point, searched from several starting structures in PBEsol, corrected for its size, and set against HSE06's band edges", "program": "VASP 6.6.1, with our DFT code for the band edges and the permittivity, and pydefect 0.10.1 for the correction"}, "notes": ["Charges from +1 to −1 were calculated, in a supercell of 48 atoms whose images lie 10.1 Å apart. There, at one mean-value k-point, away from Γ, VASP relaxed eleven defect structures with PBEsol, and then, with r²SCAN, the best at each charge that the defect held. A relaxation stops, often at its first step in the second functional, once it is predicted to gain under 4 meV more in the first or 8 meV in the second, and that gain is counted. One that runs out of steps may have up to 50 meV left. The size correction (after Kumagai and Oba) uses a static permittivity of 7.1 to 7.6 by axis.", "The remaining notes are on the crystal's structure and ground state.", "The gap in r²SCAN is typically 20 to 30% too narrow, by our tests."], "caution": "Some of these results are doubtful; see the notes after them.", "values": {"host_band_gap_eV": 3.88, "stable_charges": [1, 0], "transition_levels": [{"charges": "+1/0", "above_valence_band_eV": 3.82, "below_conduction_band_eV": 0.06, "kind": "shallow donor"}], "formation_energy_with_fermi_level_at_valence_band_top_eV": {"+1": -2.44, "0": 1.39, "-1": 5.47}, "formation_energy_with_fermi_level_in_mid_gap_eV": -0.49, "growth_for_these_energies": {"favours_the_defect": "most", "chemical_potentials_from_elements_at_0_K_eV": {"Al": -0.28, "Zn": 0.0}, "in_equilibrium_with": ["the phases into which the crystal would decompose, in its place", "elemental Zn", "solid ZnS from the Materials Project", "solid ZnAl₂S₄ from the Materials Project"]}}, "structure": {"cell": {"a": 3.906, "b": 6.795, "c": 6.368}, "sites": [["Mg", "2a", 0, 0.1708, 0], ["Zn", "2b", 0.5, 0.336, 0.5], ["S", "2a", 0, 0.1737, 0.3853], ["S", "2b", 0.5, 0.3434, 0.8679]], "relaxed_in": "r²SCAN", "starting_structure": "a calculated one from the Alexandria database"}, "ground_state": {"method": "r²SCAN", "program": "our DFT code", "energy_above_hull_meV_per_atom": 26, "magnetic_order": "none"}, "notes_on_the_results": {"notes": ["Aligned by the mean electrostatic potential, HSE06's valence-band top lies 0.45 eV below r²SCAN's, and its conduction-band bottom 0.13 eV above r²SCAN's, whose gap is 3.30 eV with the supercell's settings. Unless it is said below, a deep level stays put while those edges move, so its depth changes by that edge's shift.", "The level (+1/0) is shallow: no deeper state of its electron was found by a search that began in PBEsol, and a hydrogen-like model with a calculated band mass of 0.25 free-electron masses binds it by roughly 0.062 eV. No negative state was found to be stable in the gap (though the crossing (+1/−1) lies only 0.07 eV inside the conduction band).", "At a charge of +1, it has 4 S at 2.27 Å, where Zn had 4 S at 2.35 Å.", "At a charge of −1 it or the atoms near it can rearrange, but the best such structure that was found misses being stable by 0.20 eV where it comes nearest: it has 3 S at 2.34 to 2.39 Å and 2 Mg at 2.79 Å, where Zn had 4 S at 2.35 Å (of which 1 S is now 3.31 Å away), and lies 1.1 Å off the site.", "These energies put the crystal 26 meV per atom above its competing phases of other formulas, which is within the functional's error, so it is taken as level with them, which narrows the chemical potentials' range or fixes them.", "With the Fermi level less than 2.44 eV above the valence-band top its energy is below zero, so it would form until it had pushed the Fermi level back.", "Only the nearest neighbours are listed, so longer bonds may be left out. HSE06 often makes so wide a gap too narrow, by a few tenths of an eV or, in the widest, by over 2 eV, so levels may lie further from one edge or both than is given, and one just inside the true gap may be missed. The edges' error also passes into the formation energies of charged states, and of those with a shallow or localised carrier."], "on_the_method": {"known_error": "Twenty donors' levels were 0.15 eV from measured ones on average, but the seven deeper than 0.1 eV were 0.4 off and the worst 1.4; formation energies were 0.5 eV off for Schottky and Frenkel pairs, nearly all in halides, and a like calculation of neutral oxygen vacancies was 0.8 eV off."}}, "run_times": {"this_property": ["Our DFT code, r²SCAN single point (8 atoms, 54 k-points): 7 s on 4 vCPUs (AMD EPYC).", "Our DFT code, HSE06 single point with band energies (8 atoms, 45 k-points, bands at 1 k-point): 25 s on 16 vCPUs (AMD EPYC).", "Our DFT code, r²SCAN single point with band energies (8 atoms, 128 k-points, bands at 4 k-points): 10 s on 4 vCPUs (AMD EPYC).", "Our DFT code, r²SCAN DFPT Γ-point phonons, permittivity and Born charges with their ground state (8 atoms, 54 k-points, further k-points of its own for the field's response): 44 s on 16 vCPUs (Intel Xeon).", "pydefect, finite-size charge corrections, 15 runs: 2 to 4 s each on 4 vCPUs (AMD EPYC), summing to 46 s.", "Its runs, timed or not, include those on the perfect crystal, and any on an element, but not those behind its hull of competing phases."]}}